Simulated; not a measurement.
{"formula": "Hf2Se3S", "space_group": "P-3m1", "property": "Seebeck coefficient against doping and temperature", "of": {"carriers": "holes"}, "method": {"name": "Boltzmann equation at a constant relaxation time, on r²SCAN's bands with spin–orbit coupling and without rVV10", "program": "The DFT code and BoltzTraP2 26.3.1", "known_error": "In our tests on 18 doped crystals with gaps under 1 eV in r²SCAN, it missed 76 measured coefficients by 24 μV/K in the median, and nine in ten by under 100."}, "notes": ["BoltzTraP2 interpolated the bands from 165 k-points that symmetry leaves distinct, and misses further points near the edges by about 1 meV.", "Each mass is that of one parabolic band with as many holes and the same conductivity or Seebeck coefficient. Those are of the holes alone, and count the undoped crystal's own among them.", "The values without an axis are for grains of all orientations side by side.", "While one sign of carrier conducts, the coefficient depends on how the relaxation time changes with energy, and not on its length. The second set of values has scattering in proportion to the density of states, which in doped crystals missed measurements by more, nearly always falling short, and sometimes had the wrong sign.", "The highest power factor is sought among the dopings of 10¹⁷ to 10²¹ per cm³ that give the coefficient the carriers' own sign, and leave the Fermi level within 0.5 eV of the gap.", "Doping only moves the Fermi level in the static crystal's bands, which is crude at 10²¹ per cm³. Phonon drag and polarons are left out, and whether the crystal can be so doped or so heated isn't calculated.", "The remaining notes are on the crystal's structure and ground state.", "With spin–orbit coupling a gap in r²SCAN+rVV10 is usually too narrow, so it needn't be nearer the real one than the gap without."], "caution": "Some of these results are doubtful; see the notes after them.", "structure": {"cell": {"a": 7.438, "c": 6.157}, "sites": [["Hf", "1a", 0, 0, 0], ["Hf", "3e", 0.5, 0, 0], ["Se", "6i", 0.1664, 0.8336, 0.2564], ["S", "2d", "1/3", "2/3", 0.7757]], "relaxed_in": "r²SCAN+rVV10", "starting_structure": "a calculated one from the Alexandria database"}, "values": {"net_doping_per_cm3": [1e+18, 1e+19, 1e+20, 1e+21], "seebeck_coefficient_microvolt_per_K": {"300 K": [474, 286, 134, 34], "600 K": [584, 397, 212, 69], "900 K": [184, 421, 262, 100]}, "seebeck_coefficient_with_scattering_by_density_of_states_microvolt_per_K": {"300 K": [364, 182, 69, 16], "600 K": [495, 306, 141, 36], "900 K": [265, 358, 194, 57]}, "seebeck_coefficient_by_axis_microvolt_per_K": {"a": {"300 K": [461, 273, 127, 35], "600 K": [574, 389, 207, 72], "900 K": [121, 411, 260, 103]}, "c": {"300 K": [545, 346, 156, 30], "600 K": [616, 422, 226, 61], "900 K": [436, 452, 267, 90]}}, "conductivity_over_relaxation_time_1e18_per_ohm_m_s": {"300 K": [0.063, 0.61, 5.4, 40], "600 K": [0.053, 0.52, 5.0, 39], "900 K": [0.17, 0.49, 4.5, 37]}, "conductivity_over_relaxation_time_by_axis_1e18_per_ohm_m_s": {"a": {"300 K": [0.079, 0.76, 6.2, 43], "600 K": [0.061, 0.6, 5.5, 43], "900 K": [0.2, 0.56, 5.0, 42]}, "c": {"300 K": [0.03, 0.32, 3.9, 33], "600 K": [0.037, 0.37, 3.8, 31], "900 K": [0.099, 0.37, 3.5, 29]}}, "undoped_seebeck_coefficient_microvolt_per_K": {"600 K": 104, "900 K": 54}, "undoped_seebeck_coefficient_with_scattering_by_density_of_states_microvolt_per_K": {"600 K": 244, "900 K": 179}, "undoped_seebeck_coefficient_by_axis_microvolt_per_K": {"a": {"600 K": 36, "900 K": -16}, "c": {"600 K": 420, "900 K": 376}}, "undoped_conductivity_over_relaxation_time_1e18_per_ohm_m_s": {"600 K": 0.0079, "900 K": 0.16}, "undoped_conductivity_over_relaxation_time_by_axis_1e18_per_ohm_m_s": {"a": {"600 K": 0.0097, "900 K": 0.19}, "c": {"600 K": 0.0042, "900 K": 0.083}}, "undoped_carriers_of_each_sign_per_cm3": {"600 K": 8.7e+16, "900 K": 1.9e+18}, "fermi_level_below_the_valence_band_top_eV": {"300 K": [-0.07, -0.01, 0.08, 0.29], "600 K": [-0.21, -0.09, 0.04, 0.29], "900 K": [-0.31, -0.2, -0.01, 0.27]}, "conductivity_mass_in_electron_masses": {"300 K": [0.45, 0.46, 0.52, 0.71], "600 K": [0.54, 0.54, 0.57, 0.72], "900 K": [0.6, 0.6, 0.62, 0.75]}, "seebeck_mass_in_electron_masses": {"300 K": [0.86, 0.91, 1.1, 1.1], "600 K": [1.1, 1.1, 1.1, 1.2], "900 K": [1.1, 1.1, 1.2, 1.2]}, "highest_power_factor_over_relaxation_time_1e10_W_per_m_K2_s": {"300 K": 9.9, "600 K": 25, "900 K": 42}, "doping_at_that_power_factor_per_cm3": {"300 K": 2e+20, "600 K": 3e+20, "900 K": 4e+20}, "seebeck_coefficient_at_that_power_factor_microvolt_per_K": {"300 K": 112, "600 K": 147, "900 K": 152}, "gap_of_these_bands_eV": 0.7}, "ground_state": {"method": "r²SCAN+rVV10", "program": "dft", "energy_above_hull_meV_per_atom": 3, "magnetic_order": "none"}, "notes_on_the_results": {"notes": ["The undoped crystal's own electrons and holes change the coefficient by 10 μV/K or more up to 10¹⁹ per cm³ at 900 K, and the second set's often at heavier doping and lower temperature too. Those values hang on the gap, and on giving electrons and holes the same relaxation time. r²SCAN usually makes a gap too narrow. HSE06 gives these bands a gap of 1.05 eV.", "The bands have a gap of 0.70 eV, against a gap of 0.86 eV without spin–orbit coupling.", "Within 0.3 eV of their top, the valence bands have maxima at Γ (one valley) and at Γ (one valley, 0.03 eV lower).", "The undoped values hang on the gap, and the coefficient above all on the assumption that electrons and holes have the same relaxation time. At 600 K they hold only for a perfect crystal, since a real one's defects can outnumber so few carriers. At 300 K the gap is too wide for the sums to give them.", "The remaining notes are on the crystal's structure and ground state.", "At its size, the gap in r²SCAN+rVV10 is typically 20 to 40% too narrow, by our tests, and can be under half the real one."]}, "run_times": {"this_property": ["r²SCAN single point, 2 runs (12 atoms): 13 s (36 k-points) and 15 s (150 k-points) on 4 vCPUs (AMD EPYC).", "r²SCAN single point with band energies (12 atoms, 5×5×5 k-mesh, bands at 87 k-points): 13 s on 16 vCPUs (AMD EPYC).", "r²SCAN single point with band energies, 2 runs (12 atoms, 5×5×5 k-mesh): 17 s (bands at 18 k-points) and 22 s (bands at 17 k-points) on 4 vCPUs (AMD EPYC).", "r²SCAN+SOC single point with band energies, 3 runs (12 atoms, 80 k-points): from 11 s (bands at 24 k-points) to 69 s (bands at 103 k-points) on 16 vCPUs, summing to 2.0 min.", "BoltzTraP2, band interpolation and Boltzmann transport (12 atoms, 10 bands, 165 irreducible k-points): 4 s on 4 vCPUs (AMD EPYC).", "BoltzTraP2, band interpolation and search for valleys (12 atoms, 10 bands, 165 irreducible k-points): 3 s on 4 vCPUs (AMD EPYC).", "Together these used 40 vCPU-minutes."]}}